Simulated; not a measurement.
{"formula": "BaCaZnIn", "space_group": "F-43m", "property": "Bader charges", "method": {"name": "r²SCAN, with Bader's analysis of the density", "program": "our DFT code", "known_error": "In our tests on over 100 crystals, our DFT code's and VASP's mean charges of an element differed by 0.01 e in the median, and by about 0.3 e at most, in perchlorates, where our DFT code's match a calculation with all the electrons."}, "notes": ["A Bader charge is not an oxidation state: in a salt it's usually smaller, and in an alloy it also counts how the atoms share the space.", "Our own script averages the atoms' charges, and gives any maximum of the density on a bond between two like atoms of a non-metal or metalloid to those atoms.", "Electrons between the atoms, as in an electride, count as an atom's unless the density has a maximum there."], "structure": {"cell": {"a": 7.987}, "sites": [["Ba", "4a", 0, 0, 0], ["Ca", "4b", 0.5, 0.5, 0.5], ["Zn", "4c", 0.25, 0.25, 0.25], ["In", "4d", 0.75, 0.75, 0.75]], "relaxed_in": "r²SCAN", "starting_structure": "a calculated one from the Alexandria database"}, "values": {"mean_charges_e": {"Ba": 1.04, "Ca": 1.33, "Zn": -0.92, "In": -1.45}, "mean_basin_volumes_Å3": {"Ba": 29.2, "Ca": 17.4, "Zn": 35.0, "In": 45.7}}, "ground_state": {"method": "r²SCAN", "program": "our DFT code", "energy_above_hull_meV_per_atom": 97, "magnetic_order": "none"}, "run_times": {"this_property": ["Our DFT code, r²SCAN single point with Bader charges (4 atoms, 12×12×12 k-mesh): 13 s on 4 vCPUs (AMD EPYC)."]}}